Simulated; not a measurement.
{"formula": "HfTiPd2Cu2In2", "space_group": "P-4m2", "property": "surface energy and work function", "of": {"face": "(0 0 1)", "terminations": ["half a plane of PdCu, with TiIn at 1.55 Å beneath it as cut", "half a plane of PdCu, with HfIn at 1.66 Å beneath it as cut"]}, "method": {"name": "r²SCAN on a slab", "program": "dft", "known_error": "In our r²SCAN tests, work functions were 0.2 eV too low on average and up to 0.7 (37 faces of 16 crystals), and five elements' mean surface energies within 21% of measurement; compounds' are untested."}, "notes": ["The surface stress is rough: in our test on one face of a metal, it went from 0.8 to 1.9 N/m with the mesh and the thickness.", "The cut leaves half of one plane on each side, and a face that ends in a whole plane can have very different values.", "The slab's two sides differ, so its energy and stress are their means, and any pair of numbers is in the order of the terminations.", "The slab is bare and stoichiometric. A learned potential (PET-OMat) chose its cut and starting positions, from which r²SCAN relaxed it, with its middle held. A reconstruction may have been missed, and no other thickness was tried.", "The values leave out spin–orbit coupling."], "values": {"mean_surface_energy_J_per_m2": 1.87, "work_function_eV": [4.4, 4.18], "mean_tensile_surface_stress_averaged_over_directions_N_per_m": 2.0, "outer_atoms_move_out_from_slab_middle_A": [{"Pd": -0.28, "Cu": -0.25}, {"Pd": -0.14, "Cu": -0.23}]}, "structure": {"cell": {"a": 4.502, "c": 6.425}, "sites": [["Hf", "1a", 0, 0, 0], ["Ti", "1c", 0.5, 0.5, 0.5], ["Pd", "2g", 0, 0.5, 0.2564], ["Cu", "2g", 0, 0.5, 0.7398], ["In", "1b", 0.5, 0.5, 0], ["In", "1d", 0, 0, 0.5]], "relaxed_in": "r²SCAN", "starting_structure": "a calculated one from the Open Quantum Materials Database", "slab": {"atoms": 32, "thickness_A": 12.9, "surface_cell": {"a": 6.37, "b": 6.37, "gamma": 90.0}}}, "ground_state": {"method": "r²SCAN", "program": "dft", "energy_above_hull_meV_per_atom": 21, "magnetic_order": "none"}, "notes_on_the_results": {"notes": ["The cut breaks 14.8 Pd–Cu (3.11 to 3.18 Å), 9.9 Cu–In (2.73 to 2.80 Å), 9.9 Pd–In (2.74 to 2.79 Å), 4.9 Hf–Cu (2.80 Å), 4.9 Hf–In (3.21 Å), 4.9 Hf–Pd (2.79 Å), 4.9 Ti–Cu (2.73 Å), 4.9 Ti–In (3.21 Å) and 4.9 Ti–Pd (2.74 Å) bonds per nm², for the two new faces together.", "Another cut of this face gives 1.81 J/m², as the mean of its two sides."]}, "run_times": {"this_property": ["The learned potential PET-OMat, first guess at the structure, which DFT may not use (8 atoms): 8 s on 4 vCPUs (AMD EPYC).", "The learned potential PET-OMat, screening and relaxations of candidate slabs, 4 runs (at most 112 atoms): from 18 s (1 face) to 3.5 min (13 faces) on 16 vCPUs, summing to 5.7 min.", "r²SCAN relaxation in a fixed cell, 5 runs (cell with vacuum): from 22 s (16 atoms, 64 k-points, 4 steps) to 73 s (32 atoms, 36 k-points, 4 steps) on 16 vCPUs (AMD EPYC), summing to 3.5 min.", "r²SCAN single point, 6 runs: from 25 s (16 atoms, 144 k-points, cell with vacuum) to 1.8 min (24 atoms, 84 k-points, cell with vacuum) on 16 vCPUs, summing to 4.8 min.", "r²SCAN single point, 3 runs (8 atoms): from 63 s (1,584 k-points) to 2.5 min (1,512 k-points) on 4 vCPUs (Intel Xeon), summing to 5.2 min.", "Together these used 4.1 vCPU-hours.", "These runs were for 5 cuts of its faces together."]}}